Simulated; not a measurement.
{"formula": "Zr3ZnIn", "space_group": "P2_1/m", "property": "optical response and colour of a metal", "method": {"name": "r²SCAN", "program": "dft", "known_error": "In our tests on 21 metals, its reflectance near 633 nm missed the measured one by 4 percentage points in the median, but by 19 to 28 in copper, TiN and AuAl₂, and in an earlier test by 38 in VN."}, "notes": ["The spectrum is that of independent particles, without local fields or spin–orbit coupling. The free electrons' damping isn't calculated, but taken as 0.1 eV. The transitions between bands are smeared by 0.1 eV, and their lifetimes, which would smooth peaks and dips, are left out.", "A reflectance is a flat surface's at normal incidence, and the colour is that of its mirror reflection in daylight. They and ε are means over polarisations. The film is free-standing and has that mean ε, and the sunlight is AM1.5G. The sphere is far smaller than the wavelength, and a value for a range is a mean over photon energy.", "The lowest plasmon is taken as the first energy at which ε₁ rises through zero with an ε₂ under 2, or under 5 if that zero is sharp. The strongest peak of energy loss can lie far higher. Over 8 eV ε₁ often grazes zero, so the plasmon can be many eV wide, and another zero could have counted. Its energy hasn't been tested against measurement."], "structure": {"cell": {"a": 5.782, "b": 4.903, "c": 7.677, "beta": 105.71}, "sites": [["Zr", "2e", 0.1481, 0.25, 0.4919], ["Zr", "2e", 0.308, 0.25, 0.924], ["Zr", "2e", 0.7288, 0.25, 0.7385], ["Zn", "2e", 0.9475, 0.25, 0.1171], ["In", "2e", 0.5948, 0.25, 0.3144]], "relaxed_in": "r²SCAN", "starting_structure": "a calculated one from the Alexandria database"}, "values": {"unscreened_plasma_energy_of_free_electrons_eV": 2.22, "least_unscreened_plasma_energy_over_polarisations_eV": 1.79, "polarisation_of_plasmon_and_onset": "in the direction in which the crystal conducts best", "lowest_plasmon_eV": 14.44, "interband_onset_eV": null, "reflectance_percent": {"450 nm": 50, "550 nm": 52, "633 nm": 53, "650 nm": 53}, "permittivity_at_633_nm": {"ε1": 2.5, "ε2": 20}, "interband_ε2": {"0.5 eV": 66, "0.75 eV": 51, "1 eV": 36, "1.25 eV": 28, "1.5 eV": 24, "2 eV": 20, "3 eV": 15, "5 eV": 7.3}, "colour_CIELAB": {"L*": 77, "a*": 0, "b*": 1, "C*": 2}, "sunlight_absorbed_by_an_opaque_piece_percent": 44, "daylight_through_a_10_nm_film_percent": 23, "width_of_hyperbolic_range_eV": 0.0, "absorption_of_a_small_sphere_in_water_um2_per_um3": {"400 to 700 nm": 14, "700 to 1350 nm": 5.1}, "mean_interband_ε2_from_800_to_2500_nm": 39}, "ground_state": {"method": "r²SCAN", "program": "dft", "energy_above_hull_meV_per_atom": 70, "magnetic_order": "none"}, "notes_on_the_results": {"notes": ["The free electrons' plasma energy is 2.22 eV (2.5 along b, 2.3 at 15° from a and 1.8 at 31° from c). The plasmon is given for light polarised in the direction in which the crystal conducts best. That polarisation's ε₁ first rises through zero at 0.16 eV, but with an ε₂ of 263 that is too damped to count as a plasmon. The lowest zero that is sharp, or has little loss, is the plasmon at 14.44 eV.", "For light polarised in the direction in which the crystal conducts best, the ε₂ of the transitions between bands is already over 1 at 0.3 eV, the lowest energy that is looked at, so no onset is given. A clear window, in which it stays under 1 just above the plasmon, is looked for only where the plasmon lies under 5 eV.", "At 633 nm, by axis, ε is −1.2 + 19i at 33° from c, 3.3 + 21i along b and 5.3 + 21i at 49° from a. Depending on the polarisation, the reflectance runs from 51 to 54%, a contrast of 3 points.", "The absorption of a small sphere of it in water has no strong, clear peak between 0.5 and 5 eV, but rises to 71 μm² per μm³ by 5 eV. The sphere's plasmon needs ε₁ near −3.5 and a small ε₂.", "From 0.3 eV, the lowest energy that is looked at, to 2.06 eV, ε₁ is negative for one polarisation and positive for another, and that is the widest of several such stretches. But to count as hyperbolic it has to be larger in size than ε₂ in both, and no such range is 0.05 eV wide. Within that stretch it comes nearest at 0.56 eV, where ε is −24 + 62i along b and 16 + 41i at 37° from c."]}, "run_times": {"this_property": ["r²SCAN single point with independent-particle optics (10 atoms, 288 k-points, 152 bands, k·p interpolation between the k-points): 53 s on 16 vCPUs (AMD EPYC)."]}}